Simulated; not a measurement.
{"formula": "Zr4CoCuAs2", "space_group": "Pm", "property": "electric field gradients and quadrupole couplings", "method": {"name": "r²SCAN", "program": "dft", "known_error": "In our tests on 74 crystals, none a known magnet or with a U, 83 quadrupole couplings lay typically 10% from the measured ones, but small ones can be far off, and in four salts with nearly degenerate d orbitals Fe's Mössbauer splittings were mostly 1.6 to 3 times too large."}, "notes": ["The gradients are for atoms at rest. Vzz is the tensor's principal value of largest size. A coupling is the size of eQVzz/h, for the isotope's tabulated quadrupole moment Q (Stone, IAEA, INDC(NDS)-0833, 2021). A site's number counts its element's sites in the structure's order.", "The gradients are those of the magnetic state, whose order, uneven filling of the orbitals or slight distortion can give a site a gradient or an asymmetry that the structure's symmetry forbids. Where it makes a site's atoms differ, the largest is given. An NQR line leaves out the hyperfine field of that order, which would split it.", "The remaining notes are on the crystal's structure and ground state.", "r²SCAN puts the magnetic metals Cr, Fe and Co too low in energy beside many of their compounds, so one that has been made can seem unstable, most of all where that element is among its competing phases."], "caution": "Some of these results are doubtful; see the notes after them.", "structure": {"cell": {"a": 5.346, "b": 3.722, "c": 7.639, "beta": 109.75}, "sites": [["Zr", "1a", 0, 0, 0], ["Zr", "1a", 0.4884, 0, 0.5035], ["Zr", "1b", 0.0742, 0.5, 0.6571], ["Zr", "1b", 0.5511, 0.5, 0.1349], ["Co", "1a", 0.4056, 0, 0.8729], ["Cu", "1b", 0.1441, 0.5, 0.2833], ["As", "1a", 0.913, 0, 0.3661], ["As", "1b", 0.6417, 0.5, 0.7847]], "relaxed_in": "r²SCAN", "starting_structure": "a calculated one from the Open Quantum Materials Database"}, "values": {"sites": {"Zr1": {"Vzz_1e21_V_per_m2": -5.5, "asymmetry": 0.45, "isotope": "91Zr", "quadrupole_coupling_size_MHz": 23.4, "highest_NQR_line_MHz": 6.77}, "Zr2": {"Vzz_1e21_V_per_m2": 2.0, "asymmetry": 0.95, "isotope": "91Zr", "quadrupole_coupling_size_MHz": 8.51, "highest_NQR_line_MHz": 2.27}, "Zr3": {"Vzz_1e21_V_per_m2": 2.33, "asymmetry": 0.85, "isotope": "91Zr", "quadrupole_coupling_size_MHz": 9.93, "highest_NQR_line_MHz": 2.69}, "Zr4": {"Vzz_1e21_V_per_m2": 1.57, "asymmetry": 0.73, "isotope": "91Zr", "quadrupole_coupling_size_MHz": 6.67, "highest_NQR_line_MHz": 1.85}, "Co": {"Vzz_1e21_V_per_m2": -3.98, "asymmetry": 0.39, "isotope": "59Co", "quadrupole_coupling_size_MHz": 40.4, "highest_NQR_line_MHz": 8.52}, "Cu": {"Vzz_1e21_V_per_m2": 3.32, "asymmetry": 0.92, "Vzz_axis": "along b", "isotope": "63Cu", "quadrupole_coupling_size_MHz": 17.6, "highest_NQR_line_MHz": 9.99}, "As1": {"Vzz_1e21_V_per_m2": 2.38, "asymmetry": 0.95, "isotope": "75As", "quadrupole_coupling_size_MHz": 17.9, "highest_NQR_line_MHz": 10.2}, "As2": {"Vzz_1e21_V_per_m2": 1.83, "asymmetry": 0.29, "isotope": "75As", "quadrupole_coupling_size_MHz": 13.7, "highest_NQR_line_MHz": 6.97}}}, "ground_state": {"method": "r²SCAN", "program": "dft", "energy_above_hull_meV_per_atom": 29, "magnetic_order": "antiferromagnetic"}, "notes_on_the_results": {"notes": ["By Löwdin's projections, Cu's d orbitals hold 9.62 electrons, and dxy + dx²−y² − (dxz + dyz)/2 − dz² is 0.00, with z along the axis of Vzz. These counts move charge from anions to cations, so they compare only between sites with like neighbours, and to about 0.03 electron. A positive imbalance makes Vzz more positive, but uneven p orbitals, which aren't counted, often outweigh it.", "At Zr1, Zr2, Zr3, Zr4, Co, As1 and As2, a coarser mesh of k-points may change the gradient by up to a quarter, or by 0.04 × 10²¹ V/m² where it is small.", "Where the asymmetry is near 1, Vzz's sign and axis say little.", "The remaining notes are on the crystal's structure and ground state.", "Only some starts reach its moments, and DFT often gives such a metal moments that the real one lacks, so this one's may not be real."]}, "run_times": {"this_property": ["r²SCAN single point with electric field gradients, 2 runs (16 atoms, spin-polarised): 97 s (384 k-points) and 4.7 min (700 k-points) on 16 vCPUs (AMD EPYC).", "r²SCAN single point (16 atoms, 400 k-points, spin-polarised): 2.5 min on 16 vCPUs (AMD EPYC).", "Together these used 2.3 vCPU-hours."]}}